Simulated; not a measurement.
{"material": "amorphous SiO₂/largely crystalline HfO₂ with an oxide layer of 75% Nb and 25% Sr", "family": "dipole layers between amorphous silica and largely crystalline hafnia", "design": {"dopant": "Sr", "codopant": "Nb", "share": 75}, "added_cations_1e14_per_cm2": {"Nb": 5.44, "Sr": 1.81}, "method": "Learned potentials made this structure. NEP89 quenched the two films, and PET-MAD relaxed them, and then, with every mass set to 25 u, melted the middle of the stack at 5000 K, held it at 3200 K for 4.5 ps, cooled it to 1400 K in 9 ps and then to 100 K, and relaxed it. r²SCAN at 500 eV (PAW, Γ point, dipole correction) then relaxed it for up to 12 steps, towards 0.12 eV/Å. Atoms tagged 0 stayed where the potentials put them, and those tagged 2 moved as one body. The undoped stacks' and crystalline oxides' values were calculated beforehand in the DFT code, with the same PAW files. A threshold shift is the vacuum step of a blank, which is the same stack with a layer of HfO₂, less this stack's.", "check_against_measurements": "This method missed its check: for six elements, differences between mean shifts were 0.32 V off, where 0.25 was allowed and predicting no change gives 0.44. That supports a large change's direction, and not its size. The other quantities are unchecked. No measured shift was compared for Nb. Measured with Sr alone, in other stacks: the most negative of five caps of unknown dose (Kirsch et al., Applied Physics Letters, 2008), whose shifts were 0.25 to 0.6 V in size (Sivasubramani et al., VLSI Symposium 2007).", "limits": "There is no silicon channel, gate metal or fixed charge, and the layer was put at the interface by hand. The potentials have no explicit long-range electrostatics. PET-MAD's energies favour large dipoles more than r²SCAN's do, so it probably exaggerates differences between layers. The slab's free faces can set its gap. The melt's height is fixed by an assumed volume for each oxide, which the added thickness mostly repeats.", "note": "This is one small glass. Its step scatters from glass to glass by 0.6 to 1.2 V, depending on the layer, so only the mean of many is a prediction. A state's shares are as the DFT code divides it among the atoms, and another division would give other shares.", "zero_of_the_shifts": "The blank only adds HfO₂ to HfO₂, which should shift nothing, yet its vacuum step lies 0.26 ± 0.05 V from that of the stack with no layer, for an unknown cause. So the zero of these shifts is unsure by about that much, and those from the blank were mostly more negative than the measured ones.", "threshold_shift_of_all_cells_V": {"mean": -0.516, "standard_error": 0.071, "cells": 128, "mean_from_the_stack_with_no_layer": -0.252}, "r2SCAN": {"vacuum_step_hafnia_less_silica_eV": -1.083, "slab_gap_eV": 3.436, "highest_filled_state_shares": {"O": 0.95, "Si": 0.0, "Hf": 0.05, "Nb": 0.0, "Sr": 0.0}, "lowest_empty_state_shares": {"O": 0.31, "Si": 0.0, "Hf": 0.06, "Nb": 0.62, "Sr": 0.0}, "threshold_shift_V": -0.51, "largest_force_left_eV_per_angstrom": 0.088, "dopants": {"Nb": {"effective_coordination_number": 4.71, "oxygen_bond_angstrom": 1.92, "share_of_its_oxygens_on_Si": 0.16, "share_of_its_oxygens_on_Hf": 0.6}, "Sr": {"effective_coordination_number": 5.75, "oxygen_bond_angstrom": 2.568, "share_of_its_oxygens_on_Si": 0.0, "share_of_its_oxygens_on_Hf": 0.75}}, "Si_O_Si_bridges": 46, "oxygens_on_one_Si": 4, "O_O_bonds": 0}, "structure_from_the_learned_potentials": {"cell_angstrom": [10.5, 10.5, 30.0], "elements": "O O O Si O O Si O O Si Si Si O O Si Si O Si O Si O Si Si Si O O Si O Si O O O Si Si O O Si O O Si O O Si O O O O O O O O O O Si O Si Si O O Si O O O O O O O O Si O O O O O O O Hf Hf Hf Hf Hf Hf O Hf O Hf O O O O Hf O Hf O O O Hf O O Hf O O O O O O Hf Hf O O O O Hf Hf O O O O O O O O O O Hf O O O O O Hf Hf Hf Hf O Hf O Hf O O O O O Hf O O O Nb O O O O Nb O O Nb Nb O Nb O O Sr Nb O O O O Sr O", "tags": "1001000010000011101111011111001000101000010000101111001100011000011101012112222121111112122211222211221111112121212121112122212122112222121212211111111111111111111111111", "positions_angstrom": [[0.965, 0.216, 12.776], [1.394, 6.51, 7.617], [8.62, 4.161, 5.36], [0.349, 6.68, 11.261], [8.257, 10.079, 8.9], [5.277, 7.773, 5.832], [3.845, 8.242, 6.4], [9.301, 0.424, 6.798], [5.303, 8.211, 10.38], [4.896, 7.31, 9.11], [1.675, 0.043, 8.985], [8.517, 4.153, 8.488], [9.757, 8.275, 7.531], [2.667, 0.768, 7.948], [8.321, 10.238, 10.532], [6.939, 2.501, 11.284], [5.552, 2.345, 12.137], [6.628, 7.547, 6.685], [4.076, 6.081, 9.816], [2.392, 0.482, 12.036], [4.014, 2.206, 10.06], [6.412, 7.958, 11.54], [4.367, 3.67, 6.402], [4.557, 7.329, 13.619], [7.834, 1.157, 11.175], [9.612, 5.801, 11.877], [8.164, 5.285, 11.339], [0.566, 7.984, 12.226], [2.022, 5.938, 6.235], [6.277, 7.185, 8.252], [9.8, 9.94, 11.101], [3.202, 4.806, 6.268], [3.911, 0.792, 6.938], [8.727, 9.536, 7.449], [6.495, 2.737, 9.724], [3.847, 7.892, 8.004], [10.436, 9.457, 12.518], [3.892, 2.138, 5.98], [4.679, 3.568, 7.992], [0.535, 7.675, 8.338], [0.061, 2.708, 6.529], [7.71, 3.81, 11.896], [7.195, 4.681, 6.03], [7.486, 8.92, 6.618], [1.434, 8.998, 8.581], [0.747, 5.16, 5.518], [9.678, 9.482, 13.964], [3.81, 9.864, 6.157], [10.474, 7.151, 9.762], [7.508, 9.073, 11.274], [5.79, 8.197, 13.002], [2.794, 2.035, 12.261], [7.202, 4.192, 7.568], [10.064, 4.243, 6.179], [7.047, 6.446, 11.536], [3.317, 5.788, 11.24], [5.148, 2.332, 8.92], [7.341, 6.294, 5.969], [0.371, 0.977, 8.784], [4.064, 2.762, 11.586], [2.248, 0.049, 10.494], [2.702, 7.331, 5.645], [9.688, 4.899, 7.631], [8.979, 2.593, 8.604], [5.714, 4.137, 5.552], [1.697, 5.79, 11.133], [3.849, 4.344, 11.717], [8.325, 5.041, 9.77], [9.943, 1.676, 7.653], [3.629, 6.9, 12.364], [5.21, 1.019, 7.934], [3.954, 1.541, 15.11], [9.982, 0.719, 24.64], [6.218, 7.672, 16.038], [9.95, 1.737, 20.796], [1.233, 3.112, 22.624], [2.985, 4.529, 23.106], [1.232, 1.866, 24.212], [8.238, 7.111, 24.215], [10.101, 5.562, 19.274], [6.484, 4.53, 23.105], [8.208, 2.904, 20.5], [5.939, 8.727, 18.536], [8.276, 8.205, 20.485], [4.411, 6.455, 19.85], [4.51, 2.492, 16.808], [6.62, 7.089, 20.783], [8.244, 8.36, 22.633], [8.209, 4.322, 19.051], [1.234, 5.64, 22.825], [9.985, 9.775, 23.118], [1.236, 8.361, 22.632], [1.205, 2.947, 20.549], [9.98, 7.035, 20.738], [9.988, 8.408, 24.595], [2.984, 8.409, 24.588], [8.234, 1.864, 24.21], [2.982, 3.162, 24.58], [8.388, 6.797, 18.826], [6.596, 5.617, 19.457], [9.983, 3.16, 24.586], [4.733, 0.391, 22.821], [9.977, 9.558, 20.942], [8.35, 9.563, 18.942], [6.559, 9.581, 20.952], [3.009, 4.054, 21.028], [4.868, 8.371, 20.398], [3.198, 5.431, 18.62], [4.736, 5.644, 22.817], [1.451, 4.303, 19.049], [6.481, 3.161, 24.576], [1.123, 9.769, 19.057], [2.982, 9.778, 23.114], [6.634, 0.345, 19.074], [2.989, 5.967, 24.634], [6.519, 1.794, 20.578], [8.236, 0.387, 22.826], [10.031, 4.325, 20.902], [9.765, 10.36, 16.881], [1.695, 10.212, 15.324], [2.983, 0.721, 24.636], [1.451, 6.734, 19.204], [1.232, 0.389, 22.827], [4.731, 3.117, 22.622], [6.483, 9.778, 23.114], [2.65, 1.531, 20.475], [6.485, 5.967, 24.633], [4.668, 0.527, 19.703], [8.24, 3.112, 22.624], [8.236, 5.64, 22.822], [9.899, 0.407, 19.22], [4.566, 2.611, 20.568], [4.732, 1.867, 24.206], [4.737, 7.113, 24.212], [9.984, 5.965, 24.638], [9.985, 4.527, 23.11], [8.764, 1.512, 14.87], [1.236, 7.112, 24.216], [6.423, 4.26, 20.958], [6.486, 8.409, 24.586], [2.966, 9.226, 21.018], [4.735, 8.366, 22.63], [6.481, 0.72, 24.634], [1.148, 8.269, 20.499], [5.843, 3.721, 15.916], [5.712, 5.744, 17.681], [3.477, 10.139, 12.892], [2.899, 0.143, 19.026], [0.59, 2.017, 18.58], [2.932, 1.352, 17.652], [4.422, 9.901, 16.474], [8.303, 1.626, 18.816], [3.408, 10.266, 14.833], [7.959, 5.569, 15.718], [3.415, 6.787, 17.139], [4.692, 8.174, 17.063], [1.124, 3.261, 17.186], [2.853, 4.011, 16.871], [6.182, 5.595, 15.796], [0.642, 2.204, 15.744], [5.156, 5.947, 14.226], [8.125, 3.019, 16.669], [10.179, 0.494, 15.214], [6.029, 1.427, 17.491], [10.295, 4.566, 17.23], [4.501, 3.594, 18.827], [3.544, 8.871, 18.706], [8.459, 8.113, 16.714], [3.844, 8.21, 14.767]]}, "structure_after_r2SCAN": {"cell_angstrom": [10.5, 10.5, 30.0], "elements": "O O O Si O O Si O O Si Si Si O O Si Si O Si O Si O Si Si Si O O Si O Si O O O Si Si O O Si O O Si O O Si O O O O O O O O O O Si O Si Si O O Si O O O O O O O O Si O O O O O O O Hf Hf Hf Hf Hf Hf O Hf O Hf O O O O Hf O Hf O O O Hf O O Hf O O O O O O Hf Hf O O O O Hf Hf O O O O O O O O O O Hf O O O O O Hf Hf Hf Hf O Hf O Hf O O O O O Hf O O O Nb O O O O Nb O O Nb Nb O Nb O O Sr Nb O O O O Sr O", "tags": "1001000010000011101111011111001000101000010000101111001100011000011101012112222121111112122211222211221111112121212121112122212122112222121212211111111111111111111111111", "positions_angstrom": [[0.975, 0.094, 12.76], [1.394, 6.51, 7.617], [8.62, 4.161, 5.36], [0.414, 6.591, 11.201], [8.257, 10.079, 8.9], [5.277, 7.773, 5.832], [3.845, 8.242, 6.4], [9.301, 0.424, 6.798], [5.301, 8.185, 10.402], [4.896, 7.31, 9.11], [1.675, 0.043, 8.985], [8.517, 4.153, 8.488], [9.757, 8.275, 7.531], [2.667, 0.768, 7.948], [8.338, 10.215, 10.528], [6.987, 2.478, 11.267], [5.621, 2.268, 12.134], [6.628, 7.547, 6.685], [4.131, 6.035, 9.804], [2.435, 0.315, 12.07], [4.037, 2.114, 10.064], [6.437, 7.932, 11.54], [4.367, 3.67, 6.402], [4.73, 6.972, 13.61], [7.926, 1.164, 11.146], [9.673, 5.749, 11.861], [8.211, 5.262, 11.334], [0.722, 7.902, 12.112], [2.022, 5.938, 6.235], [6.277, 7.185, 8.252], [9.817, 9.817, 11.037], [3.202, 4.806, 6.268], [3.911, 0.792, 6.938], [8.727, 9.536, 7.449], [6.499, 2.734, 9.723], [3.847, 7.892, 8.004], [10.494, 9.319, 12.424], [3.892, 2.138, 5.98], [4.679, 3.568, 7.992], [0.535, 7.675, 8.338], [0.061, 2.708, 6.529], [7.745, 3.793, 11.888], [7.195, 4.681, 6.03], [7.486, 8.92, 6.618], [1.434, 8.998, 8.581], [0.747, 5.16, 5.518], [9.694, 9.188, 13.821], [3.81, 9.864, 6.157], [10.477, 7.086, 9.731], [7.458, 9.122, 11.308], [5.829, 8.025, 13.03], [2.94, 1.826, 12.356], [7.202, 4.192, 7.568], [10.064, 4.243, 6.179], [7.118, 6.447, 11.496], [3.36, 5.66, 11.201], [5.148, 2.332, 8.92], [7.341, 6.294, 5.969], [0.371, 0.977, 8.784], [4.116, 2.624, 11.601], [2.254, 0.016, 10.494], [2.702, 7.331, 5.645], [9.688, 4.899, 7.631], [8.979, 2.593, 8.604], [5.714, 4.137, 5.552], [1.746, 5.687, 11.051], [3.84, 4.199, 11.663], [8.338, 5.034, 9.766], [9.943, 1.676, 7.653], [3.698, 6.688, 12.398], [5.21, 1.019, 7.934], [4.218, 0.908, 15.145], [10.28, -0.084, 24.612], [6.326, 7.152, 15.975], [10.217, 0.961, 20.776], [1.53, 2.309, 22.597], [3.283, 3.726, 23.078], [1.53, 1.063, 24.184], [8.536, 6.308, 24.188], [10.376, 4.827, 19.288], [6.782, 3.727, 23.077], [8.474, 2.145, 20.48], [6.168, 8.127, 18.418], [8.601, 7.451, 20.466], [4.757, 5.689, 19.78], [4.78, 1.941, 16.806], [6.918, 6.358, 20.737], [8.542, 7.557, 22.605], [8.484, 3.601, 19.068], [1.532, 4.836, 22.797], [10.283, 8.972, 23.09], [1.534, 7.558, 22.604], [1.471, 2.152, 20.52], [10.328, 6.304, 20.716], [10.286, 7.604, 24.567], [3.282, 7.606, 24.56], [8.532, 1.061, 24.182], [3.28, 2.359, 24.553], [8.702, 6.077, 18.838], [6.83, 4.865, 19.452], [10.281, 2.357, 24.558], [5.031, -0.412, 22.794], [10.313, 8.803, 20.887], [8.624, 8.836, 18.939], [6.834, 8.834, 20.904], [3.308, 3.293, 20.996], [5.165, 7.627, 20.385], [3.427, 4.717, 18.634], [5.033, 4.84, 22.789], [1.736, 3.554, 19.067], [6.779, 2.357, 24.548], [1.47, 9.125, 18.986], [3.28, 8.974, 23.087], [6.9, -0.37, 19.019], [3.286, 5.163, 24.606], [6.761, 1.039, 20.537], [8.534, -0.416, 22.798], [10.303, 3.551, 20.886], [9.947, 9.706, 16.846], [1.757, 9.724, 15.181], [3.281, -0.082, 24.609], [1.783, 6.001, 19.182], [1.529, -0.414, 22.8], [5.029, 2.314, 22.594], [6.781, 8.975, 23.086], [2.921, 0.793, 20.304], [6.783, 5.164, 24.605], [4.912, -0.226, 19.604], [8.537, 2.309, 22.596], [8.534, 4.837, 22.794], [10.171, -0.314, 19.167], [4.826, 1.881, 20.524], [5.03, 1.064, 24.178], [5.035, 6.31, 24.184], [10.282, 5.162, 24.61], [10.283, 3.724, 23.082], [8.808, 1.03, 15.01], [1.533, 6.309, 24.189], [6.706, 3.487, 20.954], [6.784, 7.606, 24.558], [3.278, 8.467, 21.032], [5.033, 7.562, 22.602], [6.779, -0.083, 24.607], [1.498, 7.578, 20.448], [6.009, 3.194, 15.81], [6.256, 5.141, 17.579], [3.438, 9.827, 12.872], [3.247, -0.574, 18.754], [0.74, 1.358, 18.53], [3.103, 0.955, 17.65], [4.016, 9.311, 16.811], [8.553, 0.904, 18.786], [3.483, 9.748, 14.814], [8.142, 5.07, 15.479], [3.791, 6.014, 17.069], [4.798, 7.566, 17.046], [1.399, 2.591, 17.19], [3.108, 3.432, 16.873], [6.38, 5.067, 15.663], [0.802, 1.638, 15.718], [5.352, 5.567, 14.086], [8.333, 2.579, 16.739], [10.235, 0.004, 15.219], [6.235, 0.777, 17.461], [10.57, 3.928, 17.263], [4.882, 2.986, 18.809], [3.788, 7.984, 18.786], [8.555, 7.445, 16.8], [4.027, 7.78, 14.85]]}, "run_times": ["melt and quench of 2 cells with the learned potential PET-MAD, 64 runs (169 atoms): 2,205 to 4,944 s each on 4 vCPUs (AMD EPYC, Intel Xeon).", "r²SCAN relaxation, 128 runs (169 atoms): 111 to 1,099 s each on 16 vCPUs (AMD EPYC, Intel Xeon).", "HSE06 single point, 4 runs (169 atoms): 455 to 618 s each on 16 vCPUs (AMD EPYC)."]}